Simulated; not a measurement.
{"formula": "K6Na3GaSb4", "space_group": "P6_3/mmc", "property": "electric field gradients and quadrupole couplings", "method": {"name": "r²SCAN+rVV10", "program": "dft", "known_error": "In our tests on 74 crystals, 83 quadrupole couplings of various elements lay typically 10% from the measured ones, and within 25% four times in five, though small ones can be far off."}, "notes": ["The gradients are for atoms at rest. Vzz is the tensor's principal value of largest size. A coupling is the size of eQVzz/h, for the isotope's tabulated quadrupole moment Q (Stone, IAEA, INDC(NDS)-0833, 2021). A site's number counts its element's sites in the structure's order.", "Spin–orbit coupling is left out, which can move the gradients at and beside Sb. In our tests it moved some heavy elements' by next to nothing, and Bi's in Bi₂Se₃ by over half.", "The remaining notes are on the crystal's structure and ground state.", "Without spin–orbit coupling, a narrow gap in r²SCAN+rVV10 of a compound of Sb, Te, Hg or Tl can be too wide as well as too narrow."], "caution": "Some of these results are doubtful; see the notes after them.", "values": {"sites": {"K": {"Vzz_1e21_V_per_m2": 1.5, "asymmetry": 0.06, "isotope": "39K", "quadrupole_coupling_size_MHz": 2.19, "highest_NQR_line_MHz": 1.09}, "Na": {"Vzz_1e21_V_per_m2": -0.39, "asymmetry": 0.96, "isotope": "23Na", "quadrupole_coupling_size_MHz": 0.993, "highest_NQR_line_MHz": 0.568}, "Ga": {"Vzz_1e21_V_per_m2": 12.2, "asymmetry": 0.0, "isotope": "69Ga", "quadrupole_coupling_size_MHz": 50.3, "highest_NQR_line_MHz": 25.1}, "Sb1": {"Vzz_1e21_V_per_m2": 4.68, "asymmetry": 0.0, "Vzz_axis": "along c", "isotope": "121Sb", "quadrupole_coupling_size_MHz": 61.4, "highest_NQR_line_MHz": 18.4}, "Sb2": {"Vzz_1e21_V_per_m2": 17.9, "asymmetry": 0.56, "Vzz_axis": "at right angles to c (towards a neighbouring Ga)", "isotope": "121Sb", "quadrupole_coupling_size_MHz": 235, "highest_NQR_line_MHz": 66.8}}}, "structure": {"cell": {"a": 10.103, "c": 10.422}, "sites": [["K", "12k", 0.208, 0.416, 0.5384], ["Na", "6h", 0.1153, 0.2306, 0.25], ["Ga", "2c", "1/3", "2/3", 0.25], ["Sb", "2a", 0, 0, 0], ["Sb", "6h", 0.482, 0.964, 0.25]], "relaxed_in": "r²SCAN+rVV10", "starting_structure": "a calculated one from the Materials Project"}, "ground_state": {"method": "r²SCAN+rVV10", "program": "dft", "energy_above_hull_meV_per_atom": 0, "magnetic_order": "none"}, "notes_on_the_results": {"notes": ["By Löwdin's projections, Sb1's p orbital along the axis of Vzz holds 1.57 electrons, and the two across it 1.62 each on average; Sb2's p orbital along the axis of Vzz holds 1.22 electrons, and the two across it 1.59 each on average. These counts move charge from anions to cations, so they compare only between sites with like neighbours, and to about 0.03 electron. In our tests such counts followed large changes of a gradient, but not always those of about 10%.", "Where the asymmetry is near 1, Vzz's sign and axis say little."]}, "run_times": {"this_property": ["r²SCAN+rVV10 single point with electric field gradients (28 atoms, 4×4×4 k-mesh): 17 s on 16 vCPUs (AMD EPYC).", "r²SCAN+rVV10 single point (28 atoms, 4×4×4 k-mesh): 20 s on 16 vCPUs (AMD EPYC).", "Together these used 9.9 vCPU-minutes."]}}